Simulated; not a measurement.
{"property": "XPS core-level shifts at a defect", "host": "α-quartz SiO₂", "formula": "SiO2", "space_group": "P3_221", "defect": "an interstitial C", "symbol": "C_i(-2)", "charge": -2, "series": ["Core-level shifts of C in α-quartz SiO₂", "Core-level shifts of the host's atoms around an interstitial guest in α-quartz SiO₂"], "method": "Every value is calculated by DFT, and not measured, in the plane-wave PAW program VASP 6.6.1. The cell has 144 sites, on a lattice from r²SCAN in our DFT code, with one mean-value k-point, a cutoff of 410 eV and the PAW files C, O and Si_GW. The start is the lowest state of this charge in an earlier search of many sites, shapes and spins, in r²SCAN and HSE06. Its relaxation is in the meta-GGA r²SCAN, as a closed shell. That state's bonds, charges and core levels are used to choose at most three atoms, within 5.5 Å of the defect. On that structure, r²SCAN, the screened hybrid HSE06 and the GGA PBEsol give each one's binding energy as the difference of two total energies (ΔSCF), without and with a whole core hole. Its electron leaves the cell, the valence electrons relax, and the atoms and the other core electrons are held. The hole has no spin, and there is no spin–orbit coupling. Such an energy holds a constant of the PAW file, so only its shift is given, from a reference in the same supercell. Our own code aligns each cell with the perfect one by its far atoms' core levels, and takes out the potential of a charged defect's images, as Kumagai and Oba's point charges (Phys. Rev. B 89, 195205) in the crystal's calculated static permittivity. Bader charges are from critic2, with the smooth valence density summed in the whole density's basins, so they can differ from all-electron ones. The warm-ups start from neutral atoms' density, which in a charged cell draws a harmless warning from VASP's mixer (BRMIX).", "definitions": "A positive shift is to a higher binding energy. It's that between two peaks of one sample, with one Fermi level, in the limit of few defects. A defect that moves the Fermi level also moves all the peaks together, which isn't counted. A charged defect's own potential is counted, with no screening by free carriers or by a nearby defect of the other sign. The initial-state part is from the Kohn–Sham core level in the ground state, and the screening part is the rest, which is negative where the electrons screen the hole better than at the reference. The final state is the one that an SCF with a closed shell reached, and there are no satellites, widths or intensities. Few atoms lie beside a dilute defect, so a shift doesn't show that its peak could be seen. A small v is a vacancy.", "lab_check": "This method missed its lab check, whose mark was a mean miss of 25%. On 36 shifts of a host's atom with one or two known bonds changed, r²SCAN's mean miss was 0.63 eV, or 56% of the measured shifts' mean size (59% in HSE06 and 52% in PBEsol). Of the 34 that were measured at 0.3 eV or more, it gave 33 the right sign and 1 almost no shift, but it gave the smaller shift of Si–H in silicon the wrong sign. All are lines of O, C, Si, Ge or As, so no metal's line was checked, and none was measured at a lone defect in a bulk crystal. They are of the same bond at a surface, at an interface or in a film, where its strain, screening and charge differ. Our shift was too large in 13 of the 14 where our defect was charged (mostly O–H), and too small in 15 of the 22 where it was neutral. On 6 shifts between two forms of a guest, mostly in heavily doped or implanted samples, r²SCAN's mean miss was 2.55 eV (89%), with every sign right. Most of that miss is from two shifts in SiO₂ between forms of opposite charge, which it made about 2.5 times too large.", "known_error": "In our tests in r²SCAN, a cell about twice as large moved 35 shifts at 16 charged defects by a mean 0.02 eV (1.5% of their mean size) and at most 0.08, and 12 shifts at 6 neutral ones by a mean 0.04 eV (6%) and at most 0.15, at a deep defect in silicon. A cutoff of 600 eV with harder PAW files for the light elements moved 20 shifts by a mean 0.01 eV (0.7%). Like atoms' core levels in the perfect cells differ by up to 0.04 eV, and mostly by under 0.01, so a shift of under 0.1 eV means little. Searching 47 defects again, with three times the random moves, found a state that was over 0.1 eV lower at 5 of their 154 stable charges (3%), all in oxides.", "notes": ["The added C has taken a site of O, and the atom between the sites is the O that it ousted.", "In our tests on a few gas molecules, the frozen core of this PAW file for Si made Si 2p shifts about 10% larger than all-electron ΔSCF's in PySCF with bonds to F or Cl, and about 20% with bonds to O."], "lines": [{"line": "C 1s", "atom": "C2", "which": "the defect's own C", "neighbours_in_r²SCAN": "1 O at 1.45 Å and 2 Si at 1.75 Å", "Bader_charge_in_r²SCAN_e": -1.47, "against": "the line of C_Si(0) in the same crystal", "shift_eV": {"r²SCAN": -11.58, "HSE06": -11.72, "PBEsol": -11.01}, "agreement_between_methods": "The three methods agree on the sign. They span 0.71 eV, or 6% of their mean size.", "parts_in_r²SCAN_eV": {"initial_state": -10.43, "screening": -1.15}, "alignment_and_images_included_in_r²SCAN_eV": -1.33, "reference_sites_in_r²SCAN": [{"neighbours": "4 O at 1.39 to 1.40 Å", "Bader_charge_e": 2.32}]}, {"line": "O 1s", "atom": "O1", "which": "part of the defect itself, on no site of O's own or sharing one", "neighbours_in_r²SCAN": "1 C at 1.45 Å and 1 Si at 1.72 Å", "Bader_charge_in_r²SCAN_e": -1.34, "against": "the line of O in the perfect crystal", "shift_eV": {"r²SCAN": -4.2, "HSE06": -4.21, "PBEsol": -3.98}, "agreement_between_methods": "The three methods agree on the sign. They span 0.23 eV, or 6% of their mean size.", "parts_in_r²SCAN_eV": {"initial_state": -3.56, "screening": -0.64}, "alignment_and_images_included_in_r²SCAN_eV": -1.38, "reference_sites_in_r²SCAN": [{"neighbours": "2 Si at 1.61 to 1.62 Å", "Bader_charge_e": -1.62}]}, {"line": "Si 2p", "atom": "Si5", "which": "the Si whose bonds the defect changes most, or one of several such, which is on or near a site of its own, 1.8 Å from the nearest part of the defect", "neighbours_in_r²SCAN": "3 O at 1.64 to 1.67 Å and 1 C at 1.75 Å", "Bader_charge_in_r²SCAN_e": 3.07, "against": "the line of Si in the perfect crystal", "shift_eV": {"r²SCAN": -3.38, "HSE06": -3.36, "PBEsol": -3.25}, "agreement_between_methods": "The three methods agree on the sign. They span 0.13 eV, or 4% of their mean size.", "parts_in_r²SCAN_eV": {"initial_state": -2.9, "screening": -0.48}, "alignment_and_images_included_in_r²SCAN_eV": -1.35, "reference_sites_in_r²SCAN": [{"neighbours": "4 O at 1.61 to 1.62 Å", "Bader_charge_e": 3.23}]}], "structure_in_r²SCAN": {"shape": "One O lies between the sites, with 1 C at 1.45 Å and 1 Si at 1.72 Å. One C lies 0.43 Å from a 2-fold site of O, with 1 O at 1.45 Å and 2 Si at 1.75 Å. Those two atoms are 1.45 Å apart.", "largest_force_eV_per_Å": 0.03, "triplet_above_the_closed_shell_at_this_structure_and_k_point_eV": 2.94, "nearest_and_most_shifted_atoms": {"columns": "atom, x, y and z (Å from the defect's middle), Bader charge (e), and initial-state shift (eV; C 1s, O 1s and Si 2p) from its own site in the perfect crystal, or for one of the defect's own atoms from its reference", "rows": ["O1 0.441 0.520 0.248 -1.34 -3.56", "C2 -0.441 -0.520 -0.248 -1.47 -10.43", "Si3 0.180 1.579 1.577 +3.24 -2.25", "Si4 -1.380 -0.074 -1.653 +3.07 -2.96", "Si5 0.071 -2.147 0.150 +3.07 -2.90", "O6 1.832 1.924 1.443 -1.60 -2.45", "O7 -0.995 2.467 0.760 -1.61 -2.52", "O8 -0.339 0.384 2.604 -1.62 -2.44", "O9 2.755 1.015 -1.079 -1.62 -1.63", "Si10 2.659 2.138 0.091 +3.22 -1.72", "O11 1.613 -2.148 0.720 -1.63 -1.95", "O12 -2.355 1.228 -1.311 -1.63 -2.12", "O13 -2.311 -1.287 -2.289 -1.62 -1.72", "O14 -0.833 -2.906 1.331 -1.63 -2.03", "O15 -0.532 0.447 -2.992 -1.62 -2.02", "O16 0.058 -3.300 -1.053 -1.63 -1.85", "O17 0.119 2.777 2.922 -1.60 -2.96"]}, "references": {"C_Si(0)": "One C lies on a 4-fold site of Si, with 4 O at 1.39 to 1.40 Å."}, "primitive_cell_Å": ["4.9192 0.0000 0.0000", "-2.4596 4.2602 0.0000", "0.0000 0.0000 5.4160"], "supercell_matrix": [[-2, 1, 0], [-2, -3, 0], [2, 1, 2]], "nearest_image_Å": 13}, "run_times": ["r²SCAN relaxation in VASP, with core levels and a triplet's single point, 2 runs (144 to 145 atoms): 675 to 1,360 s each on 16 vCPUs (AMD EPYC).", "r²SCAN relaxation of the perfect cell in VASP, with core levels and Bader charges (144 atoms): 271 s on 16 vCPUs (Intel Xeon).", "r²SCAN single point in VASP, and its Bader charges in critic2, 3 runs (144 to 145 atoms): 191 to 214 s each on 16 vCPUs (AMD EPYC).", "r²SCAN single points without a core hole and with each, in VASP, from a semilocal warm-up, 4 runs (144 to 145 atoms): 248 to 532 s each on 16 vCPUs (AMD EPYC, Intel Xeon).", "HSE06 single point without a core hole, in VASP, from a semilocal warm-up, 3 runs (144 to 145 atoms): 511 to 608 s each on 16 vCPUs (AMD EPYC).", "HSE06 single point with a core hole, in VASP, from a semilocal warm-up, 6 runs (144 to 145 atoms): 548 to 1,045 s each on 16 vCPUs (AMD EPYC).", "PBEsol single points without a core hole and with each, in VASP, from a semilocal warm-up, 4 runs (144 to 145 atoms): 152 to 295 s each on 16 vCPUs (AMD EPYC).", "PBEsol single point without a core hole, in VASP, from a semilocal warm-up (144 atoms): 74 s on 16 vCPUs (Intel Xeon)."]}